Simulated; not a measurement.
{"formula": "Cu2CdSnS4", "space_group": "I-42m", "property": "Pockels effect", "method": {"name": "r²SCAN perturbation theory for χ⁽²⁾, the Raman tensors, the Born charges and the vibrations at Γ, in a clamped cell at 0 K and at low optical frequency", "program": "The DFT code, with our own scripts for combining those by Veithen, Gonze and Ghosez's formula", "known_error": "The error of these figures isn't known, since our tests against measurement counted no such run."}, "notes": ["Where copper's 3d shell is filled, it lies too high in r²SCAN, which tends to make the gap far too narrow, so the electrons' response may be several times too large.", "The values leave out spin–orbit coupling.", "The remaining notes are on the crystal's structure and ground state.", "The ground state's two gaps alone don't show whether spin–orbit coupling has inverted the bands.", "r²SCAN puts Cu's and Ag's filled d levels too high, so such a compound's gap is typically 0.6 to 1.1 eV too narrow, and can close."], "structure": {"cell": {"a": 5.583, "c": 10.879}, "sites": [["Cu", "4d", 0, 0.5, 0.25], ["Cd", "2a", 0, 0, 0], ["Sn", "2b", 0, 0, 0.5], ["S", "8i", 0.2415, 0.2415, 0.3603]], "relaxed_in": "r²SCAN", "starting_structure": "a calculated one from the Materials Project"}, "values": {"largest_r_pm_per_V": null, "largest_n3r_pm_per_V": null, "largest_n3r_over_the_permittivity_along_the_field_pm_per_V": null}, "ground_state": {"method": "r²SCAN", "program": "dft", "energy_above_hull_meV_per_atom": 6, "magnetic_order": "none"}, "notes_on_the_results": {"notes": ["This run failed a check, so its figures are only in these notes, as calculated, and aren't given as values. In r²SCAN the gap is only 0.29 eV, which is too small for us to rely on a response of third order. In r²SCAN the least direct gap is only 0.29 eV, which is too small for us to rely on a response of third order. In r²SCAN the least direct gap is only 0.29 eV, which is too small for us to rely on the response to a field.", "The electrons' response keeps r²SCAN's own gap, which is about 0.3 eV on its k-mesh, though a mesh can miss the band edges. The cell is clamped, as above its acoustic resonances, so the part that a piezoelectric strain adds is left out.", "r in pm/V, with its electrons' and its ions' parts in brackets, and x, y and z along a, b and c: r₄₁ = +6.08 (+3.85, +2.23), r₆₃ = +5.04 (+4.47, +0.57), and symmetry gives the rest.", "The largest coefficient for any polarisation of the light and direction of the field is 6.68 pm/V, for light polarised at θ = 51° from z and φ = 45° from x, and a field at θ = 63° from z and φ = 45° from x. The clamped permittivity along that field is 12.8.", "Of that coefficient, taken as positive, the electrons give +4.58 pm/V and the ions +2.10. The ions' largest parts come from the vibrations at 223 cm⁻¹ (+3.67 pm/V, with its kinetic energy 74% on S and 21% on Cu) and 328 cm⁻¹ (−0.89 pm/V, with 83% on S and 16% on Sn).", "The electrons' refractive index n at low frequency is 3.071 for light polarised across c and 3.308 along it. A field E changes the refractive index n by −n³rE/2.", "The product n³r reaches 212 pm/V, for about the same light and field as r.", "The ratio of n³r to the clamped permittivity along the field reaches 16.6 pm/V, for about the same light and field as r."]}, "run_times": {"this_property": ["r²SCAN DFPT Raman tensors and χ⁽²⁾ with their ground state (8 atoms, 4×4×4 k-mesh, 1,200-point k-mesh for the field's response in a reduced basis): 46 min on 16 vCPUs (AMD EPYC).", "r²SCAN DFPT Γ-point phonons, permittivity and Born charges with their ground state (8 atoms, 245 k-points): 18 min on 16 vCPUs (AMD EPYC).", "r²SCAN DFPT permittivity and Born charges with their ground state (8 atoms, 972 k-points, 8,064-point k-mesh for the field's response in a reduced basis): 14 min on 32 vCPUs (AMD EPYC).", "Together these used 24 vCPU-hours."]}}